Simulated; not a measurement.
{"fragment": "SiBrI2", "formula": "SiBrI2", "face": "C49-TiSi₂(021)", "about": "Part of a network of reactions for the thermal atomic layer deposition of TiSi2 on itself. The slab was cut from the crystal at rev-vdW-DF2's lattice (a = 3.537, b = 13.585, c = 3.572 Å), and is 8.6 Å thick, with its lowest 56% of atoms held and Si outermost. In rev-vdW-DF2 it had the lowest surface energy, by only 0.1%, of 34 endings of 9 low-index faces that aren't polar, each in its smallest cell, at chemical potentials midway between those of the film's equilibria with its two neighbouring solids. In rev-vdW-DF2's tests of this slab with Cl, CO and an adatom, a finer k-mesh than the energies' moved an energy of adsorption by up to 0.010 eV (0.7%), a wider cell (where the site was the same) by 0.01 eV (0.8%), and more held layers by 0.04 eV (3.3%), where the percentages are of those energies' mean size. By rev-vdW-DF2's static energies this ending would take up more Si even at the film's Si-poor limit, so a lone fragment here binds to a face that would probably be partly covered. The solid TiSi2 of a cycle's reactions is the usual form, against which this one's static energy is -0.015 eV an atom in rev-vdW-DF2. The film is taken to be this form of the crystal, though it may grow in another, or be amorphous.", "method": "Plane-wave PAW DFT. rev-vdW-DF2 made the structures and vibrations, from starts that learned potentials proposed, and r²SCAN+rVV10, optB88-vdW and RPBE are single points on those structures. optB88-vdW is close kin to rev-vdW-DF2, so their agreement shows little, and RPBE has no dispersion, so it binds large fragments too weakly. A star marks what is adsorbed. Each fragment is alone in its cell on a clean face, where a film that grows is crowded and rough. Energies are electronic, with no zero-point energy unless they say so. The slab is Ti30Si60, with its lowest 50 atoms held, in a cell of 1.36 nm² by 25 Å, with a dipole correction. Its k-mesh is 2×2 shifted for structures and 3×3 for energies, which are extrapolated from a Gaussian smearing of 0.2 eV. Each energy had a search for lower electronic states. rev-vdW-DF2's also tested for a magnet, and the other methods have spin only where it found one. Free molecules and solids were relaxed in rev-vdW-DF2 too, in cells and meshes of their own, and each method has one cutoff for them and the slab. Atoms count as bonded within 1.22 times the sum of their covalent radii plus 0.1 Å, and hollows of different stacking aren't told apart. Wavenumbers are with the slab held still, so by the reduced mass the stretch of a bond to one of its atoms is too low, by up to about half where that atom is much the lighter.", "search": "The learned potential PET-MAD relaxed 112 starts, which were made by docking it at random sites. It then tried 64 changes to the lowest. Another learned potential relaxed 144 more starts. DFT relaxed 7 of the proposed structures.", "known_errors": ["Against 9 binding energies of H, O and small molecules on Ru, Rh and Ir, derived from measurements, the mean absolute error was 0.33 eV (29% of the mean size) in rev-vdW-DF2, 0.49 (43%) in r²SCAN+rVV10, 0.33 (29%) in optB88-vdW and 0.29 (25%) in RPBE. In rev-vdW-DF2, all of them were too strong. RPBE's error is mostly that of NH₃ and two alkanes, which it binds too weakly or not at all. In rev-vdW-DF2, 7 differences between them of over 0.2 eV (0.61 on average) were 25% off, and 100% had the right sign. So rev-vdW-DF2 missed our pass mark (0.2 eV and 25%, with differences under 50% off and 85% right in sign). Trends between faces are barely tested. No measured case had a halogen, a precursor or a large ligand, or was on Mo or a compound.", "A random 75 early fragments were searched again, about three times as hard and from another seed. In rev-vdW-DF2 that found a state over 0.1 eV lower (3% of a mean formation energy) in 6 of them, by at most 0.8 eV. The larger ones among them had had about 50 to 65 starts on PET-MAD, where later ones have 112."], "first_starts_that_became_something_else_on_PET-MAD": {"SiBrI* + I*": 20, "SiBr* + 2 I*": 20, "SiI* + Br* + I*": 20, "SiI2* + Br*": 3}, "in_rev-vdW-DF2": {"bonded": "Si to 1 Si and 1 Ti; I to 1 Si and 2 Ti; I to 1 Si and 1 Ti", "bonds_to_the_slab_Å": {"Si2–Si(s)": [2.34], "Si2–Ti(s)": [2.59], "I3–Ti(s)": [2.78, 3.0], "I3–Si(s)": [2.87], "I4–Si(s)": [2.63], "I4–Ti(s)": [2.96]}, "own_bonds_Å": {"Br1–Si2": 2.28, "Si2–I3": 3.07, "Si2–I4": 2.84}, "bader_charge_e": -0.77, "bader_charges_e": {"Br1": -0.62, "Si2": 0.58, "I3": -0.38, "I4": -0.35}, "work_function_eV": {"clean": 4.95, "with_it": 4.66}, "d_band_centre_of_the_bonded_atoms_when_clean_eV": 1.01, "largest_move_of_a_slab_atom_Å": 1.19, "wavenumbers_cm-1": "31 47 60 67 79 81 100 106 118 193 246 403", "poses_and_their_eV_above_it_on_the_structures_mesh": [["Si to 1 Si and 1 Ti; I to 1 Si and 2 Ti; I to 1 Si and 1 Ti", 0.0], ["Si to 1 Si and 1 Ti; I to 1 Si and 1 Ti; I to 1 Si and 2 Ti", 0.0], ["Si to 1 Si; I to 1 Si and 1 Ti", 0.37], ["Si to 1 Si; I to 1 Si and 2 Ti", 0.39], ["Si to 1 Si; I to 1 Si and 1 Ti", 0.39], ["Si to 1 Si", 0.4]], "structure_Å": "Br1 0.00 0.00 3.43; Si2 -0.04 0.56 1.22; I3 2.94 -0.18 1.29; I4 -2.20 2.36 1.61; Ti(s) 1.32 1.05 -0.92; Si(s) -0.61 -1.16 -0.26; Ti(s) 3.95 -1.32 -1.04; Si(s) 4.51 2.01 0.30; Ti(s) -1.34 3.38 -1.04; Si(s) -3.14 1.32 -0.62"}, "doubts": ["Some of these results are doubtful; see the notes after them."], "notes_on_the_results": {"doubts": ["It moves an atom of the slab by 1.19 Å, so it doesn't simply lie on the face as that was cut.", "In DFT 1 of its 7 starts didn't stay whole, and the lowest of those became SiI* + Br* + I*, so this minimum may be a high and short-lived one, whose energy is no guide to how strongly the face binds it."]}, "run_times": ["a search for a fragment's poses with the learned potential PET-MAD (94 atoms): 722 s on 16 vCPUs (Intel Xeon).", "relaxations with a learned potential, and not DFT (94 atoms): 20 s on one shared H100.", "rev-vdW-DF2 relaxation of a slab, 8 runs (90 to 94 atoms): 52 to 475 s each on 16 vCPUs (AMD EPYC, Intel Xeon).", "rev-vdW-DF2 single point on a slab, with a search for lower electronic states, 3 runs (90 to 94 atoms): 31 to 374 s each on 16 vCPUs (AMD EPYC, Intel Xeon).", "r²SCAN+rVV10 single point on a slab, with a search for lower electronic states, 2 runs (90 to 94 atoms): 119 to 144 s each on 16 vCPUs (AMD EPYC).", "optB88-vdW single point on a slab, with a search for lower electronic states, 2 runs (90 to 94 atoms): 33 to 39 s each on 16 vCPUs (AMD EPYC).", "RPBE single point on a slab, with a search for lower electronic states, 2 runs (90 to 94 atoms): 44 to 77 s each on 16 vCPUs (AMD EPYC, Intel Xeon).", "rev-vdW-DF2 force constants of an adsorbate by finite differences in the DFT code (94 atoms): 386 s on 16 vCPUs (AMD EPYC)."]}